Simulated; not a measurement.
{"formula": "NaCd2AlSe4", "space_group": "I-42m", "property": "electric field gradients and quadrupole couplings", "method": {"name": "r²SCAN+rVV10", "program": "dft", "known_error": "In our tests on 74 crystals, 83 quadrupole couplings of various elements lay typically 10% from the measured ones, and within 25% four times in five, though small ones can be far off."}, "notes": ["The gradients are for atoms at rest. Vzz is the tensor's principal value of largest size. A coupling is the size of eQVzz/h, for the isotope's tabulated quadrupole moment Q (Stone, IAEA, INDC(NDS)-0833, 2021).", "The remaining notes are on the crystal's structure and ground state.", "The gap in r²SCAN+rVV10 is typically 20 to 30% too narrow, by our tests."], "values": {"sites": {"Na": {"Vzz_1e21_V_per_m2": 1.03, "asymmetry": 0.0, "isotope": "23Na", "quadrupole_coupling_size_MHz": 2.58, "highest_NQR_line_MHz": 1.29}, "Cd": {"Vzz_1e21_V_per_m2": 3.65, "asymmetry": 0.0}, "Al": {"Vzz_1e21_V_per_m2": 0.27, "asymmetry": 0.0, "Vzz_axis": "along c", "isotope": "27Al", "quadrupole_coupling_size_MHz": 0.962, "highest_NQR_line_MHz": 0.289}, "Se": {"Vzz_1e21_V_per_m2": -16.2, "asymmetry": 0.01}}}, "structure": {"cell": {"a": 6.333, "c": 10.834}, "sites": [["Na", "2a", 0, 0, 0], ["Cd", "4d", 0, 0.5, 0.25], ["Al", "2b", 0, 0, 0.5], ["Se", "8i", 0.2228, 0.2228, 0.3801]], "relaxed_in": "r²SCAN+rVV10", "starting_structure": "a calculated one from the Alexandria database"}, "ground_state": {"method": "r²SCAN+rVV10", "program": "dft", "energy_above_hull_meV_per_atom": 14, "magnetic_order": "none"}, "notes_on_the_results": {"notes": ["By Löwdin's projections, Al's p orbital along the axis of Vzz holds 0.57 electrons, and the two across it 0.56 each on average. These counts move charge from anions to cations, so they compare only between sites with like neighbours, and to about 0.03 electron. In our tests an imbalance of under 0.2 electron followed the gradient poorly."]}, "run_times": {"this_property": ["r²SCAN+rVV10 single point with electric field gradients (8 atoms, 200 k-points): 36 s on 4 vCPUs (Intel Xeon).", "r²SCAN+rVV10 single point (8 atoms, 200 k-points): 33 s on 4 vCPUs (Intel Xeon).", "Together these used 4.6 vCPU-minutes."]}}